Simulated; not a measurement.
{"formula": "MgPdSi", "space_group": "P2_1/c", "property": "electric field gradients and quadrupole couplings", "method": {"name": "r²SCAN", "program": "our DFT code", "known_error": "In our tests on 74 crystals, 83 quadrupole couplings of various elements lay typically 10% from the measured ones, and within 25% four times in five, though small ones can be far off."}, "notes": ["The gradients are for atoms at rest. Vzz is the tensor's principal value of largest size. A coupling is the size of eQVzz/h, for the isotope's tabulated quadrupole moment Q (Stone, IAEA, INDC(NDS)-0833, 2021).", "The gradient at Pd is what is left of large parts that cancel. In our repeats of gradients over 0.3 × 10²¹ V/m² that passed our other checks, our DFT code's and VASP's sizes differed by over a quarter at 3 of 36 sites of Pd and 12 of 55 of Pt."], "caution": "Some of these results are doubtful; see the notes after them.", "structure": {"cell": {"a": 5.57, "b": 5.237, "c": 7.414, "beta": 114.52}, "sites": [["Mg", "4e", 0.2052, 0.1156, 0.3838], ["Pd", "4e", 0.3882, 0.6055, 0.299], ["Si", "4e", 0.1926, 0.6135, 0.5294]], "relaxed_in": "r²SCAN", "starting_structure": "a guess, made by putting other elements into another crystal's structure, and relaxing or resizing it with learned potentials"}, "values": {"sites": {"Mg": {"Vzz_1e21_V_per_m2": -0.36, "asymmetry": 0.03, "Vzz_axis": "at 25° to its shortest bond (to Si)", "isotope": "25Mg", "quadrupole_coupling_size_MHz": 1.75, "highest_NQR_line_MHz": 0.526}, "Pd": {"Vzz_1e21_V_per_m2": 2.18, "asymmetry": 0.82, "isotope": "105Pd", "quadrupole_coupling_size_MHz": 34.7, "highest_NQR_line_MHz": 9.47}, "Si": {"Vzz_1e21_V_per_m2": 2.33, "asymmetry": 0.22}}}, "ground_state": {"method": "r²SCAN", "program": "our DFT code", "energy_above_hull_meV_per_atom": 17, "magnetic_order": "none"}, "notes_on_the_results": {"notes": ["Among the atoms of Mg, Vzz lies along 2 different directions.", "At Pd and Si, a coarser mesh of k-points may change the gradient by up to a quarter, or by 0.04 × 10²¹ V/m² where it is small.", "Where the asymmetry is near 1, Vzz's sign and axis say little."]}, "run_times": {"this_property": ["Our DFT code, r²SCAN single point with electric field gradients, 2 runs (12 atoms): 11 s (480 k-points) and 18 s (960 k-points) on 16 vCPUs (AMD EPYC)."]}}